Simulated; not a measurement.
{"formula": "W3Mo", "space_group": "P4/mmm", "property": "surface energy and work function", "of": {"face": "(1 1 0)", "termination": "half a plane of WMo, with 2 W at 1.58 Å beneath it as cut"}, "method": {"name": "r²SCAN on a slab", "program": "dft", "known_error": "In our r²SCAN tests, work functions were 0.2 eV too low on average and up to 0.7 (37 faces of 16 crystals), and five elements' mean surface energies within 21% of measurement; compounds' are untested."}, "notes": ["The surface stress is rough: in our test on one face of a metal, it went from 0.8 to 1.9 N/m with the mesh and the thickness.", "The cut leaves half of one plane on each side, and a face that ends in a whole plane can have very different values.", "The cut breaks 39.9 W–Mo (2.74 to 3.16 Å), 35.0 W–W (2.74 to 3.16 Å) and 5.0 Mo–Mo (3.16 Å) bonds per nm², for the two new faces together.", "The slab is bare and stoichiometric. A learned potential (PET-OMat) chose its cut and starting positions, from which r²SCAN relaxed it. A reconstruction may have been missed, and no other thickness was tried.", "The values leave out spin–orbit coupling."], "structure": {"cell": {"a": 4.475, "c": 3.164}, "sites": [["W", "1a", 0, 0, 0], ["W", "2e", 0, 0.5, 0.5], ["Mo", "1c", 0.5, 0.5, 0]], "relaxed_in": "r²SCAN", "starting_structure": "a calculated one from the Alexandria database", "slab": {"atoms": 40, "thickness_A": 15.8, "surface_cell": {"a": 6.33, "b": 6.33, "gamma": 90.0}}}, "values": {"surface_energy_J_per_m2": 3.85, "work_function_eV": 3.0, "tensile_surface_stress_averaged_over_directions_N_per_m": 5.5, "outer_atoms_move_out_from_slab_middle_A": {"Mo": -0.24, "W": -0.25}}, "ground_state": {"method": "r²SCAN", "program": "dft", "energy_above_hull_meV_per_atom": 3, "magnetic_order": "none"}, "notes_on_the_results": {"notes": ["Another cut of this face gives 4.17 J/m², as the mean of its two sides.", "Another cut of this face gives 4.1 J/m², as the mean of its two sides."]}, "run_times": {"this_property": ["The learned potential PET-OMat, first guess at the structure, which DFT may not use (4 atoms): 10 s on 4 vCPUs (AMD EPYC).", "The learned potential PET-OMat, screening and relaxations of candidate slabs, 3 runs (at most 112 atoms): from 33 s (1 face) to 67 s (13 faces) on 16 vCPUs (Intel Xeon), summing to 2.3 min.", "r²SCAN relaxation in a fixed cell, 6 runs (cell with vacuum): from 19 s (12 atoms, 108 k-points, 5 steps) to 2.4 min (40 atoms, 45 k-points, 7 steps) on 16 vCPUs (AMD EPYC), summing to 7.8 min.", "r²SCAN single point, 8 runs: from 14 s (8 atoms, 1,911 k-points) to 2.8 min (40 atoms, 90 k-points, cell with vacuum) on 16 vCPUs (AMD EPYC), summing to 7.8 min.", "r²SCAN single point, 4 runs: from 13 s (4 atoms, 3,549 k-points) to 46 s (8 atoms, 1,701 k-points) on 4 vCPUs (AMD EPYC), summing to 1.7 min.", "Together these used 4.9 vCPU-hours.", "These runs were for 6 cuts of its faces together."]}}